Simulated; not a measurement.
{"formula": "UPdGe", "space_group": "Pnma", "property": "surface energy and work function", "of": {"face": "(0 0 1)", "termination": "PdGe, with U at 1.02 Å beneath it as cut"}, "method": {"name": "r²SCAN on a slab", "program": "dft", "known_error": "In our r²SCAN tests on four faces of Fe and Ni, work functions were 0.25 to 1.0 eV too low, and Fe's mean surface energy matched measurement; other magnets' are untested."}, "notes": ["The slab was started in the crystal's magnetic order, and no other was tried at the face.", "Its f electrons can settle in other orbitals than the crystal's, which isn't checked directly. In our tests that moved a metal's surface energy by about 0.1 J/m², and made an oxide's far too high.", "The surface stress is rough: in our test on one face of a metal, it went from 0.8 to 1.9 N/m with the mesh and the thickness.", "The moments are sizes, for each element's outermost atoms, however deep those lie. Each is within a sphere whose radius is about 0.4 of its atom's shortest bond, so a change in that bond at the face changes the value by that alone.", "The slab is bare and stoichiometric. A learned potential (PET-OMat) chose its cut and starting positions, from which r²SCAN relaxed it. A reconstruction may have been missed, and no other thickness was tried.", "The values leave out spin–orbit coupling.", "The remaining notes are on the crystal's structure and ground state.", "A partly filled 5f shell has several states in r²SCAN, and a calculation can end in one that is up to 0.1 eV per atom above the lowest, with another gap and another ranking of the magnetic orders. In our tests, r²SCAN's volumes for metals with moments on uranium ran from 4% too small to 7% too large.", "DFT can miss strong correlation in the 5f bands of uranium, so the real states at the Fermi level may be quite different.", "r²SCAN can give a metal moments that are too large, or that the real one lacks, and can choose the wrong order."], "caution": "Some of these results are doubtful; see the notes after them.", "values": {"surface_energy_J_per_m2": 1.56, "work_function_eV": 4.38, "tensile_surface_stress_averaged_over_directions_N_per_m": 2.4, "outer_atoms_move_out_from_slab_middle_A": {"Ge": -0.01, "Pd": -0.21}, "moment_within_spheres_of_topmost_atoms_μB": {"U": 2.53}, "their_moment_within_spheres_in_the_crystal_μB": {"U": 2.38}}, "structure": {"cell": {"a": 7.169, "b": 4.5, "c": 7.495}, "sites": [["U", "4c", 0.0065, 0.25, 0.2184], ["Pd", "4c", 0.2931, 0.25, 0.9224], ["Ge", "4c", 0.2094, 0.25, 0.5881]], "relaxed_in": "r²SCAN", "starting_structure": "a calculated one from the Materials Project", "slab": {"atoms": 24, "thickness_A": 15.0, "surface_cell": {"a": 4.5, "b": 7.17, "gamma": 90.0}}}, "ground_state": {"method": "r²SCAN", "program": "dft", "energy_above_hull_meV_per_atom": 0, "magnetic_order": "antiferromagnetic"}, "notes_on_the_results": {"notes": ["Those differ slightly, which adds to the error of any difference between the runs, and can by itself fail a check.", "The final run lies 0.02 J/m² below the end of the relaxation, so it may be in another state of its spins or orbitals, in which the atoms weren't relaxed.", "The final run leaves forces of up to 0.09 eV/Å, so the moves are rough.", "The cut breaks 12.4 Pd–Ge (2.57 Å), 12.4 U–Ge (3.13 Å) and 12.4 U–Pd (3.02 to 3.10 Å) bonds per nm², for the two new faces together.", "The remaining notes are on the crystal's structure and ground state.", "The ground state's moments on uranium are the spins alone, without the orbital moments that spin–orbit coupling brings. The real moments on uranium, and their order, may be quite different, and in many such metals they vanish."]}, "run_times": {"this_property": ["The learned potential PET-OMat, first guess at the structure, which DFT may not use (12 atoms): 10 s on 4 vCPUs (AMD EPYC).", "The learned potential PET-OMat, screening and relaxations of candidate slabs, 4 runs (at most 96 atoms): from 42 s (1 face) to 7.0 min (14 faces) on 16 vCPUs, summing to 10 min.", "r²SCAN relaxation in a fixed cell, 3 runs (24 atoms, spin-polarised, cell with vacuum): from 20 min (32 k-points, 7 steps) to 50 min (48 k-points, 8 steps) on 16 vCPUs (AMD EPYC), summing to 93 min.", "r²SCAN single point, 5 runs (spin-polarised): from 6.1 min (12 atoms, 960 k-points) to 22 min (24 atoms, 72 k-points, cell with vacuum) on 16 vCPUs, summing to 69 min.", "r²SCAN single point (24 atoms, 96 k-points, spin-polarised, cell with vacuum): 25 min on 32 vCPUs (AMD EPYC).", "r²SCAN relaxation in a fixed cell (24 atoms, 40 k-points, spin-polarised, cell with vacuum, 7 steps): 3.7 min on 16 vCPUs (AMD EPYC).", "r²SCAN single point (24 atoms, 96 k-points, spin-polarised, cell with vacuum): 7.2 min on 16 vCPUs (Intel Xeon).", "Together these used 62 vCPU-hours.", "These runs were for 4 cuts of its faces together."]}}